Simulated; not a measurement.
{"formula": "K2RaSnTe4", "space_group": "I-42m", "property": "electric field gradients and quadrupole couplings", "method": {"name": "r²SCAN+rVV10", "program": "dft", "known_error": "In our tests on 74 crystals, 83 quadrupole couplings of various elements lay typically 10% from the measured ones, and within 25% four times in five, though small ones can be far off."}, "notes": ["The gradients are for atoms at rest. Vzz is the tensor's principal value of largest size. A coupling is the size of eQVzz/h, for the isotope's tabulated quadrupole moment Q (Stone, IAEA, INDC(NDS)-0833, 2021).", "Spin–orbit coupling is left out, which can move the gradients at and beside Sn and Te. In our tests it moved some heavy elements' by next to nothing, and Bi's in Bi₂Se₃ by over half.", "We haven't compared a gradient at Ra with measurement, so the known error doesn't cover it.", "The remaining notes are on the crystal's structure and ground state.", "Nearly all the compounds of Ra from which the hull is built are copies of like elements' compounds, so a missing competing phase is likelier than usual.", "Without spin–orbit coupling, a narrow gap in r²SCAN+rVV10 of a compound of Sb, Te, Hg or Tl can be too wide as well as too narrow."], "values": {"sites": {"K": {"Vzz_1e21_V_per_m2": -1.72, "asymmetry": 0.48, "Vzz_axis": "at right angles to c", "isotope": "39K", "quadrupole_coupling_size_MHz": 2.5, "highest_NQR_line_MHz": 1.3}, "Ra": {"Vzz_1e21_V_per_m2": -18.7, "asymmetry": 0.0}, "Sn": {"Vzz_1e21_V_per_m2": 0.6, "asymmetry": 0.0}, "Te": {"Vzz_1e21_V_per_m2": 54.9, "asymmetry": 0.15}}}, "structure": {"cell": {"a": 8.426, "c": 8.512}, "sites": [["K", "4c", 0, 0.5, 0], ["Ra", "2a", 0, 0, 0], ["Sn", "2b", 0, 0, 0.5], ["Te", "8i", 0.193, 0.193, 0.3139]], "relaxed_in": "r²SCAN+rVV10", "starting_structure": "a calculated one, made by putting other elements into a structure from the Materials Project or the Crystallography Open Database, with its cell estimated from like compounds, by learned potentials and a fit to DFT's volumes"}, "ground_state": {"method": "r²SCAN+rVV10", "program": "dft", "energy_above_hull_meV_per_atom": 0, "magnetic_order": "none"}, "run_times": {"this_property": ["r²SCAN+rVV10 single point with electric field gradients (8 atoms, 5×5×5 k-mesh): 37 s on 4 vCPUs (Intel Xeon)."]}}